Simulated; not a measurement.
{"formula": "Li2VO2(PO4)", "space_group": "Pna2_1", "property": "large polarons", "method": {"name": "r²SCAN, by Fröhlich's model and Feynman's solution of it, from the band masses, the Born charges and the vibrations at Γ", "program": "dft", "known_error": "In our tests on six simple semiconductors and halides, the electrons' coupling lay within 20% of the value that follows from measurements in five (listed by Devreese, arXiv:cond-mat/0004497) and was half of it in CuCl (whose measured phonon we took from memory), and holes, edges of d or f bands and compounds of Pb, Bi or Po weren't tested."}, "notes": ["Masses are in electron masses, at the polar phonons' energy from each band edge, and α is the Fröhlich coupling. The model leaves out short-range forces, which can trap a carrier whatever its α.", "Here k is in the reciprocal vectors of the cell that is given.", "The remaining notes are on the crystal's structure and ground state.", "In a chromate or an alkali metal's vanadate, the gap in r²SCAN can be too wide, as four were by 15 to 23% in our tests."], "values": {"electron_frohlich_coupling": null, "electron_polaron_binding_meV": null, "electron_polaron_mass_m_e": null, "hole_frohlich_coupling": 6.62, "hole_polaron_binding_meV": null, "hole_polaron_mass_m_e": null, "mean_longitudinal_polar_phonon_meV": 77}, "structure": {"cell": {"a": 10.295, "b": 4.63, "c": 8.52}, "sites": [["Li", "4a", 0.0885, 0.0262, 0], ["Li", "4a", 0.1317, 0.5343, 0.2976], ["V", "4a", 0.1094, 0.481, 0.6792], ["P", "4a", 0.2181, 0.0827, 0.4809], ["O", "4a", 0.0121, 0.2992, 0.1501], ["O", "4a", 0.0489, 0.2564, 0.8064], ["O", "4a", 0.0817, 0.232, 0.4894], ["O", "4a", 0.2125, 0.7361, 0.1182], ["O", "4a", 0.215, 0.757, 0.49], ["O", "4a", 0.221, 0.6876, 0.8236]], "relaxed_in": "r²SCAN", "starting_structure": "a calculated one from the Materials Project"}, "ground_state": {"method": "r²SCAN", "program": "dft", "energy_above_hull_meV_per_atom": 4, "magnetic_order": "none"}, "notes_on_the_results": {"notes": ["ε∞ is 3.26 and ε₀ is 8.45, and 1/ε∞ − 1/ε₀, as a mean over directions, is 0.189. The longitudinal polar modes that screen most lie between 43 and 142 meV. One mean stands for them only roughly.", "Electrons, at a point near k = (0.5, 0.5, 0.17): the conductivity mass is 12, and α uses ⟨√m⟩² = 12. Summed over the polar modes, α is 9.01, and with a mean phonon of 77 meV the length √(ħ/2mω) is 2.0 Å. The polaron is bound by 882 meV, and its mass is 900. With the band's anisotropy, the coupling adds to the polaron's mass, to first order, as α = 10.01 would in a round band. By direction and band, the masses run from about 6.3 to 23 or more, so one mass stands for them only roughly. The polaron's binding and mass are unsure, since so strongly coupled a carrier may well trap itself and hop, which a large polaron's model doesn't describe. None of these numbers for the electrons counts as a value, since in r²SCAN another valley at a point near k = (0, 0.48, 0), or a flat stretch of the band, lies within 0.05 eV of their edge, and the model leaves that out.", "Holes, at the zone-boundary point k = (0.5, 0, 0): the conductivity mass is 8.7, and α uses ⟨√m⟩² = 6.5, over 2 bands. Summed over the polar modes, α is 6.62, and with a mean phonon of 77 meV the length √(ħ/2mω) is 2.8 Å. The polaron is bound by 579 meV, and its mass is 99. The bands' mixing, which is left out, would make the polaron heavier. By direction and band, the masses run from about 2.2 to 19 or more, so one mass stands for them only roughly. The polaron's binding and mass count as no value, since so strongly coupled a carrier may well trap itself and hop, which a large polaron's model doesn't describe. Many carriers would lie further from the edge than the band was followed, so the conductivity mass and the polaron's mass are rough. At 0.72 Å⁻¹ from this edge the band is still within 0.04 eV of it, so these carriers' values are rough.", "Each band within 0.12 eV of an edge is calculated out to 0.4 Å⁻¹ from it, and interpolated smoothly between the calculated directions. The conductivity mass is from the carriers' mean squared speed in those bands, by Boltzmann's weights. Their kT is set to two fifths of the phonons' energy, so that a parabolic band's current would be carried at that energy.", "For the coupling and the range of masses, a band is taken as a parabola in each direction, which understates α and the polaron's mass where it flattens further out. Where it doesn't reach the phonons' energy, the parabola is fitted where it comes nearest to that, and is rough. In the coupling, a split-off band counts by its Boltzmann factor at 300 K, or is left out if it's over 0.04 eV away and flat in some direction. A polaron's mass is the conductivity mass times the factor that Feynman's whole solution gives for the ellipsoid that best fits its band."]}, "run_times": {"this_property": ["r²SCAN DFPT Γ-point phonons, permittivity and Born charges with their ground state (40 atoms, 45 k-points, further k-points of its own for the field's response): 4.7 min on 16 vCPUs (Intel Xeon).", "r²SCAN single point with band energies, 4 runs (40 atoms, 45 k-points): from 17 s (bands at 7 k-points) to 79 s (bands at 106 k-points) on 16 vCPUs (Intel Xeon), summing to 2.3 min.", "r²SCAN single point with band energies (40 atoms, 45 k-points, bands at 1 k-point): 21 s on 4 vCPUs (Intel Xeon).", "Together these used 1.9 vCPU-hours."]}}